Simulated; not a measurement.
{"formula": "AgScS2", "space_group": "R-3m", "property": "electric field gradients and quadrupole couplings", "method": {"name": "r²SCAN", "program": "dft", "known_error": "In our tests on 74 crystals, 83 quadrupole couplings of various elements lay typically 10% from the measured ones, and within 25% four times in five, though small ones can be far off."}, "notes": ["The gradients are for atoms at rest. Vzz is the tensor's principal value of largest size. A coupling is the size of eQVzz/h, for the isotope's tabulated quadrupole moment Q (Stone, IAEA, INDC(NDS)-0833, 2021).", "The remaining notes are on the crystal's structure and ground state.", "r²SCAN puts Cu's and Ag's filled d levels too high, so such a compound's gap is typically 0.6 to 1.1 eV too narrow, and can close."], "caution": "The crystal's structure or ground state is in some doubt; see the notes after the results.", "values": {"sites": {"Ag": {"Vzz_1e21_V_per_m2": -21.1, "asymmetry": 0.0}, "Sc": {"Vzz_1e21_V_per_m2": 0.21, "asymmetry": 0.0, "Vzz_axis": "along c", "isotope": "45Sc", "quadrupole_coupling_size_MHz": 1.14, "highest_NQR_line_MHz": 0.245}, "S": {"Vzz_1e21_V_per_m2": 5.41, "asymmetry": 0.0, "isotope": "33S", "quadrupole_coupling_size_MHz": 9.08, "highest_NQR_line_MHz": 4.54}}}, "structure": {"cell": {"a": 3.775, "c": 22.363}, "sites": [["Ag", "3a", 0, 0, 0], ["Sc", "3b", 0, 0, 0.5], ["S", "6c", 0, 0, 0.105]], "relaxed_in": "r²SCAN", "starting_structure": "a calculated one from the Alexandria database"}, "ground_state": {"method": "r²SCAN", "program": "dft", "energy_above_hull_meV_per_atom": 21, "magnetic_order": "none"}, "notes_on_the_results": {"notes": ["The remaining notes are on the crystal's structure and ground state.", "The crystal lies 21 meV per atom above another structure of this formula, one from Alexandria in space group C2."]}, "run_times": {"this_property": ["r²SCAN single point with electric field gradients (4 atoms, 400 k-points): 3 s on 4 vCPUs (AMD EPYC)."]}}